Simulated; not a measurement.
{"formula": "LiCaGaN2", "space_group": "P2_1/c", "property": "Seebeck coefficient against doping and temperature", "of": {"carriers": "electrons"}, "method": {"name": "Boltzmann equation at a constant relaxation time, on HSE06's bands with spin–orbit coupling, as our own script fitted them to its levels and r²SCAN's", "program": "The DFT code and BoltzTraP2 26.3.1", "known_error": "In our only tests with gaps over 1 eV in r²SCAN, on three oxides and TiCoSb, whose gaps reach 2.2 eV, it fell short of all 14 measured coefficients, typically by a third."}, "notes": ["BoltzTraP2 interpolated the bands from 317 k-points that symmetry leaves distinct, and misses further points near the edges by about 3 meV.", "Each mass is that of one parabolic band with as many electrons and the same conductivity or Seebeck coefficient.", "The values without an axis are for grains of all orientations side by side. In so low a symmetry the axes are the conductivity's principal ones, which are found anew at each doping and temperature.", "While one sign of carrier conducts, the coefficient depends on how the relaxation time changes with energy, and not on its length. The second set of values has scattering in proportion to the density of states, which in doped crystals missed measurements by more, nearly always falling short, and sometimes had the wrong sign.", "Doping only moves the Fermi level in the static crystal's bands, which is crude at 10²¹ per cm³. Phonon drag and polarons are left out, and whether the crystal can be so doped or so heated isn't calculated.", "The remaining notes are on the crystal's structure and ground state.", "The gap in r²SCAN is typically 20 to 30% too narrow, by our tests."], "caution": "Some of these results are doubtful; see the notes after them.", "values": {"net_doping_per_cm3": [1e+18, 1e+19, 1e+20, 1e+21], "seebeck_coefficient_microvolt_per_K": {"300 K": [-334, -152, -50, -47], "600 K": [-434, -245, -120, -84], "900 K": [-528, -337, -192, -112]}, "seebeck_coefficient_with_scattering_by_density_of_states_microvolt_per_K": {"300 K": [-283, -112, -7, -15], "600 K": [-371, -181, -25, -2], "900 K": [-429, -234, -63, 7]}, "seebeck_coefficient_by_axis_microvolt_per_K": {"best conducting": {"300 K": [-334, -153, -46, -46], "600 K": [-430, -239, -101, -79], "900 K": [-507, -314, -205, -102]}, "second": {"300 K": [-333, -152, -53, -57], "600 K": [-438, -249, -134, -102], "900 K": [-539, -348, -159, -136]}, "third": {"300 K": [-334, -152, -51, -31], "600 K": [-436, -247, -128, -62], "900 K": [-541, -350, -211, -88]}}, "conductivity_over_relaxation_time_1e18_per_ohm_m_s": {"300 K": [0.095, 0.93, 8.0, 46], "600 K": [0.088, 0.86, 7.3, 45], "900 K": [0.076, 0.74, 6.4, 43]}, "conductivity_over_relaxation_time_by_axis_1e18_per_ohm_m_s": {"best conducting": {"300 K": [0.11, 1.1, 9.1, 59], "600 K": [0.099, 0.97, 7.8, 55], "900 K": [0.081, 0.79, 6.7, 50]}, "second": {"300 K": [0.091, 0.89, 7.6, 50], "600 K": [0.085, 0.84, 7.3, 50], "900 K": [0.076, 0.75, 6.3, 50]}, "third": {"300 K": [0.086, 0.84, 7.2, 30], "600 K": [0.08, 0.78, 6.7, 30], "900 K": [0.071, 0.69, 6.2, 29]}}, "fermi_level_above_the_conduction_band_bottom_eV": {"300 K": [-0.03, 0.05, 0.24, 0.48], "600 K": [-0.13, 0.0, 0.21, 0.47], "900 K": [-0.26, -0.07, 0.15, 0.44]}, "conductivity_mass_in_electron_masses": {"300 K": [0.3, 0.3, 0.35, 0.61], "600 K": [0.32, 0.33, 0.39, 0.63], "900 K": [0.37, 0.38, 0.44, 0.66]}, "seebeck_mass_in_electron_masses": {"300 K": [0.29, 0.29, 0.36, 1.6], "600 K": [0.32, 0.32, 0.49, 1.5], "900 K": [0.44, 0.45, 0.64, 1.4]}, "highest_power_factor_over_relaxation_time_1e10_W_per_m_K2_s": {"300 K": 10, "600 K": 32, "900 K": 54}, "doping_at_that_power_factor_per_cm3": {"300 K": 9e+20, "600 K": 1e+21, "900 K": 1e+21}, "seebeck_coefficient_at_that_power_factor_microvolt_per_K": {"300 K": -48, "600 K": -85, "900 K": -112}, "with_a_coefficient_of_at_least_100_microvolt_per_K": {"highest_power_factor_over_relaxation_time_1e10_W_per_m_K2_s": {"300 K": 2.2, "600 K": 29}, "doping_at_that_power_factor_per_cm3": {"300 K": 1e+19, "600 K": 6e+20}, "seebeck_coefficient_at_that_power_factor_microvolt_per_K": {"300 K": -130, "600 K": -100}}, "gap_of_these_bands_eV": 3.5}, "structure": {"cell": {"a": 5.77, "b": 6.909, "c": 5.876, "beta": 90.04}, "sites": [["Li", "4e", 0.1317, 0.105, 0.0895], ["Ca", "4e", 0.4778, 0.1269, 0.7573], ["Ga", "4e", 0.1237, 0.6402, 0.0786], ["N", "4e", 0.2209, 0.1111, 0.4299], ["N", "4e", 0.2392, 0.638, 0.402]], "relaxed_in": "r²SCAN", "starting_structure": "a calculated one from the Materials Project"}, "ground_state": {"method": "r²SCAN", "program": "dft", "energy_above_hull_meV_per_atom": 0, "magnetic_order": "none"}, "notes_on_the_results": {"notes": ["The bands are r²SCAN's, corrected by a fit to HSE06's own levels at 39 k-points. Near the edges the fit misses a point that is left out of it by about 2 meV, on average.", "The bands have a gap of 3.50 eV, against a gap of 2.80 eV in r²SCAN with spin–orbit coupling.", "Within 0.3 eV of their bottom, the conduction bands have minima at Γ (one valley).", "The highest power factor is sought among the dopings of 10¹⁷ to 10²¹ per cm³ that give the coefficient the carriers' own sign, and leave the Fermi level within 0.5 eV of the gap. At 900 K it is still rising at one of those limits. At 300 and 600 K its coefficient is under 100 μV/K in size, so the carriers' own conduction of heat would leave a poor thermoelectric."]}, "run_times": {"this_property": ["r²SCAN+SOC single point with band energies, 8 runs (20 atoms, 36 k-points): from 9 s (bands at 12 k-points) to 31 s (bands at 78 k-points) on 16 vCPUs, summing to 2.8 min.", "Gaussian-process model of a hybrid's correction to the bands, 3 runs: 2 s each on 4 vCPUs (AMD EPYC), summing to 6 s.", "HSE06+SOC single point with band energies, 2 runs (20 atoms, 16 k-points, light settings): 93 s (bands at 12 k-points) and 2.2 min (bands at 18 k-points) on 16 vCPUs.", "BoltzTraP2, band interpolation and Boltzmann transport (20 atoms, 12 bands, 317 irreducible k-points): 6 s on 4 vCPUs (AMD EPYC).", "BoltzTraP2, band interpolation and search for valleys (20 atoms, 12 bands, 317 irreducible k-points): 3 s on 4 vCPUs (AMD EPYC).", "Together these used 1.8 vCPU-hours."]}}